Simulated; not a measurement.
{"step": "Ru(CH2CHCH2)2(cod)* → Ru(CH2CHCH2)(cod)* + CH2CHCH2*", "abbreviations": {"cod": "1,5-cyclooctadiene, C8H12"}, "face": "Ru(0001)", "about": "Part of a network of reactions for the thermal atomic layer deposition of Ru on itself. The slab was cut from the crystal at rev-vdW-DF2's lattice (a = 2.711, c = 4.276 Å), and is 6.4 Å thick, with its lowest 50% of atoms held. In rev-vdW-DF2's tests of this slab with Cl, CO and an adatom, a finer k-mesh than the energies' moved an energy of adsorption by up to 0.01 eV (0.5%), a wider cell (where the site was the same) by 0.01 eV (0.6%), and more held layers by 0.07 eV (3.3%), where the percentages are of those energies' mean size.", "method": "Plane-wave PAW DFT in our DFT code. rev-vdW-DF2 made the structures and vibrations, from starts that learned potentials proposed, and r²SCAN+rVV10, optB88-vdW and RPBE are single points on those structures. optB88-vdW is close kin to rev-vdW-DF2, so their agreement shows little, and RPBE has no dispersion, so it binds large fragments too weakly. A star marks what is adsorbed. Each fragment is alone in its cell on a clean face, where a film that grows is crowded and rough. Energies are electronic, with no zero-point energy unless they say so. The slab is Ru100, with its lowest 50 atoms held, in a cell of 1.59 nm² by 27.5 Å, with a dipole correction. Its k-mesh is 2×2 shifted for structures and 3×3 shifted for energies, which are extrapolated from a Gaussian smearing of 0.2 eV. Each energy had a search for lower electronic states. rev-vdW-DF2's also tested for a magnet, and the other methods have spin only where it found one. Wavenumbers are with the slab held still, so by the reduced mass the stretch of a bond to one of its atoms is too low, by up to about half where that atom is much the lighter. Reactants and products are each at their lowest found, and apart, from runs that aren't among those timed here. For a metal complex that any cycle doses, a whole silane, H2, O2, O3 and N2O, that is only among the forms in which it lands from the gas. Free molecules and solids were relaxed in rev-vdW-DF2 too, in cells and meshes of their own, and each method has one cutoff for them and the slab. Atoms count as bonded within 1.22 times the sum of their covalent radii plus 0.1 Å, and hollows of different stacking aren't told apart.", "search": "The learned potential PET-MAD began 32 scans, and refined the lowest, which it also tried at 24 other places. Another learned potential climbed from 32 copies of the lowest tops. DFT tried 2 of the lowest paths, and a lower one may exist. Moves between sites and conformers are taken to be faster than the step. One calculator jumped between all these structures, which is the likely cause of any warning on its trajectory's energy.", "known_errors": ["Against 15 barriers of small molecules on Ru, Rh, Ir and NiAl, derived from measurements (three are those of functionals that match molecular beams, one of them RPBE), the mean absolute error was 0.41 eV (46% of the mean size) in rev-vdW-DF2, 0.50 (55%) in r²SCAN+rVV10, 0.35 (39%) in optB88-vdW and 0.16 (18%) in RPBE. On average rev-vdW-DF2 put the 7 from the gas 0.56 eV (77%) too low, the 5 splittings on the surface 0.29 eV (31%) too low and the 3 recombinations 0.28 eV (22%) too high. In rev-vdW-DF2, 29 differences between them of over 0.2 eV (0.87 on average) were 58% off, and 86% had the right sign. So rev-vdW-DF2 missed our pass mark (0.2 eV and 25%, with differences under 50% off and 85% right in sign). RPBE met it. Trends between faces are barely tested. No measured case had a halogen, a precursor or a large ligand, or was on Mo or a silicide.", "In all 26 whole reactions that were checked against tabulated enthalpies (of metal halides, carbonyls and RuO₄), all four methods put the way from the gaseous precursor to the film too far uphill, by a mean 1.6 to 1.9 eV a molecule (47% to 57% of the mean size). Their spread doesn't show this error, and how it's shared among the steps is unknown.", "A random 162 steps were searched again on PET-MAD alone, about three times as hard and from another seed. In rev-vdW-DF2 its top was over 0.1 eV lower (about 14% of a typical barrier) in 24, and that much higher in 11. Only 10 of the lower ones were converged saddles that lead to the products, and those were at most 0.5 eV lower.", "As a test of the program alone, VASP made r²SCAN+rVV10 single points on the same structures for 1099 steps of smaller fragments without spin. Its barriers differed from our DFT code's by a mean 0.004 eV (0.6% of their mean size), and by at most 0.03."], "outcome": "On the lowest proposed path DFT couldn't converge this step's saddle, so the barrier is only an estimate, which may be too high or too low. The top is no stationary point: DFT relaxed it with its reacting coordinates held where PET-MAD's path was highest, and with springs on any other bond within the adsorbate that was about to part. Its distances from the slab were held too, as a first relaxation slid away from that point or was otherwise unsound. ", "reaction_energy_eV": {"rev-vdW-DF2": -2.39, "r²SCAN+rVV10": -2.73, "optB88-vdW": -2.0, "RPBE": -1.31, "range": "1.42 eV, 67% of their mean size (0.73 eV without RPBE)", "signs": "agree"}, "in_rev-vdW-DF2": {"apart": {"Ru(CH2CHCH2)2(cod)*": "C to 2 Ru; H to 1 Ru; C to 1 Ru", "Ru(CH2CHCH2)(cod)*": "Ru to 3 Ru; C to 2 Ru; H to 1 Ru; C to 1 Ru (×2)", "CH2CHCH2*": "C to 3 Ru (×2); C to 1 Ru"}, "at_the_top": {"bonds_to_the_slab_Å": {"C10–Ru(s)": [2.21], "C13–Ru(s)": [2.21], "C15–Ru(s)": [2.32, 2.32], "H17–Ru(s)": [1.96]}, "own_bonds_Å": {"Ru1–C2": 2.18, "Ru1–C5": 2.17, "C2–C5": 1.43, "Ru1–C7": 2.24, "C5–C7": 1.41, "C10–C13": 1.46, "C13–C15": 1.46, "C15–H17": 1.15, "Ru1–C18": 2.16, "Ru1–C20": 2.15, "C18–C20": 1.43, "C20–C22": 1.52, "C22–C25": 1.53, "Ru1–C28": 2.19, "C25–C28": 1.51, "Ru1–C30": 2.19, "C28–C30": 1.41, "C30–C32": 1.51, "C18–C35": 1.52, "C32–C35": 1.54}, "bader_charge_e": -0.13, "bader_charges_e": {"Ru1": 0.71, "C2": -0.1, "C5": -0.08, "C7": -0.12, "C10": -0.23, "C13": -0.14, "C15": -0.27, "C18": -0.08, "C20": -0.1, "C22": 0.04, "C25": 0.04, "C28": -0.16, "C30": -0.09, "C32": 0.06, "C35": 0.05}, "work_function_eV": {"clean": 5.29, "with_it": 3.97}, "d_band_centre_of_the_bonded_atoms_when_clean_eV": -1.46, "largest_move_of_a_slab_atom_Å": 0.08}}, "notes": ["Ru(CH2CHCH2)2(cod)* is taken as it lands from the gas, with no full bond from its Ru to the slab. A form with one may be much lower, and may be the one in which it lands on another face.", "Whatever has over nine atoms other than H is in a wider cell than the rest. Each energy is taken against its own cell's clean slab.", "In RPBE the reactant lies above the free molecule at this structure, so that method's rates here mean little."], "doubts": ["Some of these results are doubtful; see the notes after them."], "notes_on_the_results": {"doubts": ["On PET-MAD the molecule broke as it landed in 13 of 112 tries, so it probably also has a faster way to split than this one."]}, "run_times": ["a search for a fragment's poses with the learned potential PET-MAD (137 atoms): 1,658 s on 16 vCPUs (Intel Xeon).", "a search for a step's saddles with the learned potential PET-MAD (137 atoms): 3,021 s on 16 vCPUs (Intel Xeon).", "rev-vdW-DF2 search for a saddle and its ends in our DFT code, with the learned potential PET-MAD choosing the steps (137 atoms): 3,002 s on 16 vCPUs (AMD EPYC).", "rev-vdW-DF2 relaxation of a slab in our DFT code (100 atoms): 82 s on 16 vCPUs (AMD EPYC).", "rev-vdW-DF2 single point on a slab in our DFT code, with a search for lower electronic states, 3 runs (100 to 137 atoms): 43 to 1,691 s each on 16 vCPUs (AMD EPYC, Intel Xeon).", "r²SCAN+rVV10 single point on a slab in our DFT code, with a search for lower electronic states, 2 runs (100 to 137 atoms): 330 to 693 s each on 16 vCPUs (AMD EPYC, Intel Xeon).", "optB88-vdW single point on a slab in our DFT code, with a search for lower electronic states, 2 runs (100 to 137 atoms): 94 to 229 s each on 16 vCPUs (AMD EPYC).", "RPBE single point on a slab in our DFT code, with a search for lower electronic states, 2 runs (100 to 137 atoms): 73 to 532 s each on 16 vCPUs (AMD EPYC, Intel Xeon).", "searches for saddles and their ends with a learned potential, and not DFT (137 atoms): 30 s on one shared H100.", "rev-vdW-DF2 relaxation of a held top in our DFT code, with the learned potential PET-MAD choosing the steps (137 atoms): 779 s on 16 vCPUs (Intel Xeon).", "rev-vdW-DF2 force constants of an adsorbate by finite differences in our DFT code, 7 runs (137 atoms): 1,351 to 2,798 s each on 16 vCPUs (AMD EPYC, Intel Xeon)."]}